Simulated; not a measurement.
{"formula": "Co4Sb3As", "space_group": "Pmm2", "property": "band gap", "method": {"name": "HSE06, without phonons or spin–orbit coupling", "program": "dft", "known_error": "In our tests HSE06 closed several narrow gaps, of up to 0.3 eV, and an optical one of 0.75 eV. A zero can also be false where the real crystal has a lower symmetry."}, "notes": ["The run keeps the crystal's symmetry, so it could miss a gap that needs orbitals or charges to order.", "The remaining notes are on the crystal's structure and ground state.", "r²SCAN puts the magnetic metals Cr, Fe and Co too low in energy beside many of their compounds, so one that has been made can seem unstable, most of all where that element is among its competing phases.", "r²SCAN can give a metal moments that are too large, or that the real one lacks, and can choose the wrong order."], "caution": "Some of these results are doubtful; see the notes after them.", "structure": {"cell": {"a": 3.805, "b": 5.131, "c": 6.545}, "sites": [["Co", "2g", 0, 0.2599, 0], ["Co", "2h", 0.5, 0.2546, 0.477], ["Sb", "1a", 0, 0, 0.3252], ["Sb", "1b", 0, 0.5, 0.6538], ["Sb", "1c", 0.5, 0, 0.8219], ["As", "1d", 0.5, 0.5, 0.1589]], "relaxed_in": "r²SCAN", "starting_structure": "a calculated one from the Open Quantum Materials Database"}, "values": {"band_gap_eV": 0.0}, "ground_state": {"method": "r²SCAN", "program": "dft", "energy_above_hull_meV_per_atom": 93, "band_gap_eV": 0.0, "band_gap_with_spin_orbit_eV": 0.0, "magnetic_order": "antiferromagnetic"}, "notes_on_the_results": {"notes": ["HSE06's result is from a start with a U on the d or f orbitals (but none in the result), which ends 46 meV per atom below the usual start, with no atom moved.", "The moments change markedly in HSE06: one on Co is 1.22 μB, against 0.00 μB in r²SCAN.", "In a metal a hybrid usually overstates the moments of d electrons, so the larger moment needn't be the right one."]}, "run_times": {"this_property": ["HSE06 single point with band energies, 2 runs (16 atoms, 60 k-points, bands at 9 k-points, spin-polarised): 2.9 to 3.0 min each on 16 vCPUs (AMD EPYC).", "HSE06 single point (16 atoms, 60 k-points, spin-polarised): 2.4 min on 16 vCPUs (AMD EPYC).", "Together these used 2.2 vCPU-hours."]}}